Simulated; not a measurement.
{"formula": "CeZnIn", "space_group": "P6_3/mmc", "property": "a calculation that gave no result", "of": {"calculation": "magnetocrystalline anisotropy", "settings": {"functional": "r2SCAN", "self-consistent": false}}, "method": {"name": "magnetocrystalline anisotropy, for the crystal as relaxed in r²SCAN", "program": "dft"}, "notes": ["The remaining notes are on the crystal's structure and ground state.", "A real form can lie above another if it is made at high pressure or temperature. DFT can also misrank two forms, as r²SCAN puts rutile above anatase, and hcp Co above bcc.", "r²SCAN leaves the 4f electron of trivalent Ce at the Fermi level, which can make an insulator a metal. A partly filled 4f shell has several states in r²SCAN, and a calculation can end in one that is up to 0.1 eV per atom above the lowest.", "r²SCAN can give a metal moments that are too large, or that the real one lacks, and can choose the wrong order."], "structure": {"cell": {"a": 4.74, "c": 7.672}, "sites": [["Ce", "2a", 0, 0, 0], ["Zn", "2c", "1/3", "2/3", 0.25], ["In", "2d", "1/3", "2/3", 0.75]], "relaxed_in": "r²SCAN", "starting_structure": "a calculated one from the Materials Project"}, "ground_state": {"method": "r²SCAN", "program": "dft", "energy_above_hull_meV_per_atom": 37, "magnetic_order": "antiferromagnetic"}, "notes_on_the_results": {"notes": ["The anisotropy is not settled, since the spins' response to spin–orbit coupling could not be solved.", "The remaining notes are on the crystal's structure and ground state.", "The crystal lies 37 meV per atom above another structure of this formula, one from OQMD in space group P6_3mc."]}, "run_times": {"this_calculation": ["r²SCAN single point with force-theorem magnetic anisotropy, stopped by an error (12 atoms, 128 k-points, spin-polarised): 2.2 min on 16 vCPUs (AMD EPYC)."]}}